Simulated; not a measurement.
{"series": "The step along [1-10] between (110) terraces, on the (5 5 -1) faces of B2 crystals", "what_changes": "the crystal", "about": "These values are gathered from the members' own records, and the series may have further members that aren't given here. A pair of members is compared in the methods that have both. The methods disagree on it if two put it in opposite orders, each by more than any stated margin, and it's otherwise too close to tell if one is within that margin. Signs are counted likewise. A percentage is null where the mean size is within the margin. Agreement between methods doesn't show that they're right.", "quantities": [{"quantity": "the step's energy, in meV/Å, with its lowest ending and the chemical potentials midway", "methods_and_checks": ["Single points in VASP on PBEsol's structures, each stretched to the method's own bulk lattice, at 0 K and with no reconstruction. The slabs are about 18 Å thick, with 0.3 eV of smearing. The method missed our check against 13 measured step energies: r²SCAN+rVV10 was within 20% on Cu, Ag, Pt and Pb, but far off on TiN(111) and Nb(110). Its dipoles were 28% and 76% under two measured ones."], "members": [{"member": "NiAl", "r²SCAN+rVV10": 121.1, "PBEsol": 115.1, "RPBE": 114.0, "LDA": 109.8}, {"member": "RuAl", "note": "Of the first ending: A numerical check moves PBEsol's 160 meV by 61 meV, so the values may be off by about as much.", "r²SCAN+rVV10": 52.5, "PBEsol": 38.1, "RPBE": 41.3, "LDA": 28.4}], "agreement": {"margin": 3.0, "all methods": {"on_each_member's_sign": {"agree": 2, "disagree": 0}, "on_each_pair's_order": {"agree": 1, "disagree": 0}}, "PBEsol against r²SCAN+rVV10": {"on_each_member's_sign": {"agree": 2, "disagree": 0}, "on_each_pair's_order": {"agree": 1, "disagree": 0}, "mean_difference": -10.2, "mean_absolute_difference_as_percent_of_the_mean_size": 11.8, "mean_absolute_difference_in_changes_between_members_as_percent_of_their_mean_size": 12.2}, "RPBE against r²SCAN+rVV10": {"on_each_member's_sign": {"agree": 2, "disagree": 0}, "on_each_pair's_order": {"agree": 1, "disagree": 0}, "mean_difference": -9.15, "mean_absolute_difference_as_percent_of_the_mean_size": 10.5, "mean_absolute_difference_in_changes_between_members_as_percent_of_their_mean_size": 6.0}, "LDA against r²SCAN+rVV10": {"on_each_member's_sign": {"agree": 2, "disagree": 0}, "on_each_pair's_order": {"agree": 1, "disagree": 0}, "mean_difference": -17.7, "mean_absolute_difference_as_percent_of_the_mean_size": 20.4, "mean_absolute_difference_in_changes_between_members_as_percent_of_their_mean_size": 18.7}}}, {"quantity": "the step's dipole, in debye for each period, with its lowest ending and the chemical potentials midway", "methods_and_checks": ["Single points in VASP on PBEsol's structures, each stretched to the method's own bulk lattice, at 0 K and with no reconstruction. The slabs are about 18 Å thick, with 0.3 eV of smearing. The method missed our check against 13 measured step energies: r²SCAN+rVV10 was within 20% on Cu, Ag, Pt and Pb, but far off on TiN(111) and Nb(110). Its dipoles were 28% and 76% under two measured ones."], "members": [{"member": "NiAl", "r²SCAN+rVV10": 0.216, "PBEsol": 0.213, "RPBE": 0.176, "LDA": 0.224}, {"member": "RuAl", "note": "Of the first ending: A numerical check moves PBEsol's 160 meV by 61 meV, so the values may be off by about as much.", "r²SCAN+rVV10": 0.082, "PBEsol": 0.097, "RPBE": 0.07, "LDA": 0.111}], "agreement": {"margin": 0.02, "all methods": {"on_each_member's_sign": {"agree": 2, "disagree": 0}, "on_each_pair's_order": {"agree": 1, "disagree": 0}}, "PBEsol against r²SCAN+rVV10": {"on_each_member's_sign": {"agree": 2, "disagree": 0}, "on_each_pair's_order": {"agree": 1, "disagree": 0}, "mean_difference": 0.006, "mean_absolute_difference_as_percent_of_the_mean_size": 6.0, "mean_absolute_difference_in_changes_between_members_as_percent_of_their_mean_size": 13.4}, "RPBE against r²SCAN+rVV10": {"on_each_member's_sign": {"agree": 2, "disagree": 0}, "on_each_pair's_order": {"agree": 1, "disagree": 0}, "mean_difference": -0.026, "mean_absolute_difference_as_percent_of_the_mean_size": 17.4, "mean_absolute_difference_in_changes_between_members_as_percent_of_their_mean_size": 20.9}, "LDA against r²SCAN+rVV10": {"on_each_member's_sign": {"agree": 2, "disagree": 0}, "on_each_pair's_order": {"agree": 1, "disagree": 0}, "mean_difference": 0.0185, "mean_absolute_difference_as_percent_of_the_mean_size": 12.4, "mean_absolute_difference_in_changes_between_members_as_percent_of_their_mean_size": 15.7}}}]}